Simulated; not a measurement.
{"material": "amorphous InGaZnO₄", "defect": "Mn in place of Ga", "method": "These results are calculated by density functional theory, in the hybrid HSE06 unless a key names another functional. The film is modelled by 6 periodic cells, with no surface, which were chosen from 8 for a low energy and a wide gap. First the learned potential PET-MAD-S 1.6 quenched them from the melt at about 60 K/ps, with springs to keep hot anions from pairing. r²SCAN then aged each by keeping whichever of over 100 local disturbances lowered it, and r²SCAN+rVV10 relaxed it to zero stress. Plain r²SCAN then relaxed its atoms once more. Each site is a random Ga atom of a cell. The film only relaxes about the defect, and isn't melted or annealed with it, so an impurity that was there during growth may be bonded otherwise. Our plane-wave PAW DFT code relaxed each charge at fixed volume and spin, first in r²SCAN (500 eV) from distorted starts and from the neighbouring charges' structures, and then in HSE06 (450 eV) from the best of those, and at some sites also from the bond that two holes make in the cell with nothing added, at the k-point (¼, ¼, ¼), with Γ too for the band edges. Spin–orbit coupling and zero-point motion are left out. Charged cells have Kumagai and Oba's correction, and vertical levels that of Gake et al., both in our own code, with the film's dielectric constants from perturbation theory in r²SCAN, at Γ in one to three of its cells. A carrier that is trapped away from the defect gets a point charge of its own, even in a neutral cell. Where such a neutral has one pair and no spin, the defect's point charge is shifted by the dipole of the ions' moves. With a distant carrier the correction is rough, and can be off by more than the error stated below.", "known_error": "In our tests, mostly on vacancies, H and main-group guests in oxides and nitrides, a site's thermodynamic level in HSE06 moved by 0.05 eV in VASP at the same structures (root mean square), by 0.2 in a cell four times as large, and by 0.2 with 60% more starts, which moved a mean of six sites by 0.1. Most hardly moved, and a few by 1 eV or more. Those starts moved HSE06's vertical levels by 0.4 eV, and formation energies in both HSE06 and r²SCAN by 0.2, apart from two sites in Si₃N₄. Where we compared them, HSE06's gaps of such cells lay from about 1.5 eV under measured ones (SiO₂ and AlN) to about 1 over (Nb₂O₅), so whether a level near an edge is in a real film's gap isn't settled.", "check_against_measurements": "In HSE06, eleven vertical levels in amorphous oxides were 0.9 eV from measured absorption, photoemission and detrapping energies (root mean square), which misses our bar of 0.6, though an absorption also has the attraction that these leave out. The error in a change was 1.2 eV, against 2.1 for predicting none. HSE06's thermodynamic levels in two silicate glasses failed against redox potentials in melts: under 80% of pairs were in order, and changes were worse than predicting none. A melt compensates each charge and these cells don't, and the errors follow the defect's charge, by about 1 eV for each unit.", "definitions": "A level is the Fermi level at which two relaxed charges are equal in energy, whatever barrier lies between them. A vertical level keeps the atoms of its first charge, and has no attraction between electron and hole. Each method's edges are its own highest filled and lowest empty levels of the same cell with nothing added. They can be tail states, and they and the film's own traps can lie on the miscoordinated atoms that a fast quench leaves. U is the level at which a charge gains an electron less that at which it loses one. It is given only at sites where every carrier is on or beside the defect, and the spin on the Mn changes in both steps with no bond between anions made or broken, so its mean needn't be the difference of the mean levels. A carrier counts as spread if under about half of it lies in a sphere of 15 atoms' volume. So small a cell can't hold a shallow, hydrogen-like state. A state with no unpaired electron is spin-restricted. Each method has its own state of each charge, which is the lowest that it found before any correction, except that one with a spread carrier has to be 0.7 eV lower to count, and one with a carrier trapped elsewhere 0.5 eV. Charges that weren't tried can be lower, as the film itself can trap further carriers. A bond is any contact within 0.45 Å of the covalent radii's sum that no third atom bridges at over 80°. But two cations, or two anions, that have two N or O neighbours in common count as bonded only if they share a filled orbital near the gap. Formation energies have the Fermi level at the method's own valence edge, and exchange atoms with δ-Mn and α-Ga. They leave out what the glass itself gained, where undoing the defect shows a gain. If the Mn held all the change, its formal valence would be the charge plus 3.", "charges_tried": ["+2", "+1", "0", "−1"], "sites": 6, "levels": [{"charges": "+2/+1", "above_valence_edge_in_hse06_ev": null, "below_conduction_edge_in_hse06_ev": null, "above_valence_edge_by_site_in_hse06_ev": [0.36, null, null, 0.23, 0.23, 0.61], "above_valence_edge_where_all_carriers_are_on_or_beside_the_defect_in_hse06_ev": null, "above_valence_edge_in_r2scan_ev": null, "notes_on_hse06": ["At 2 of the 6 sites there is no value, as at charge +2 two holes may do better in the bond that they make in the cell with nothing added, which the search didn't settle.", "At 1 of the 6 sites a carrier lies mainly on the film's atoms beyond the defect's first neighbours at charge +2, in a trap that the film has anyway or that the defect made."]}, {"charges": "+1/0", "above_valence_edge_in_hse06_ev": {"mean": 1.37, "standard_deviation": 0.19, "sites": 6}, "below_conduction_edge_in_hse06_ev": {"mean": 1.32, "standard_deviation": 0.21, "sites": 6}, "above_valence_edge_by_site_in_hse06_ev": [1.35, 1.18, 1.24, 1.28, 1.5, 1.68], "above_valence_edge_in_r2scan_ev": {"mean": 1.03, "standard_deviation": 0.17, "sites": 6}}, {"charges": "0/−1", "above_valence_edge_in_hse06_ev": {"mean": 2.87, "standard_deviation": 0.31, "sites": 6}, "below_conduction_edge_in_hse06_ev": {"mean": -0.18, "standard_deviation": 0.29, "sites": 6}, "above_valence_edge_by_site_in_hse06_ev": [3.45, 2.85, 2.91, 2.57, 2.64, 2.81], "above_valence_edge_in_r2scan_ev": {"mean": 2.21, "standard_deviation": 0.11, "sites": 5}, "notes_on_hse06": ["At 5 of the 6 sites it lies above the conduction edge, so charge −1 is at best metastable."]}], "vertical_levels": [{"from_charge": "+2", "to_charge": "+1", "above_valence_edge_in_hse06_ev": null, "below_conduction_edge_in_hse06_ev": null, "above_valence_edge_by_site_in_hse06_ev": [null, null, null, 2.2, 1.57, 2.35], "notes_on_hse06": ["At 3 of the 6 sites there is no value, as a carrier lay away from the defect, the orbital nearest the gap wasn't the defect's, the changed state wasn't found on it, a calculation failed, or a relaxed state is in doubt. Any mean leaves such sites out."]}, {"from_charge": "+1", "to_charge": "0", "above_valence_edge_in_hse06_ev": {"mean": 2.68, "standard_deviation": 0.21, "sites": 5}, "below_conduction_edge_in_hse06_ev": {"mean": 0.05, "standard_deviation": 0.19, "sites": 5}, "above_valence_edge_by_site_in_hse06_ev": [2.64, 2.55, 2.64, 2.52, null, 3.03], "notes_on_hse06": ["At 1 of the 6 sites there is no value, as a carrier lay away from the defect, the orbital nearest the gap wasn't the defect's, the changed state wasn't found on it, or a calculation failed. Any mean leaves such sites out.", "At 1 of the 6 sites it lies within the conduction band."]}, {"from_charge": "0", "to_charge": "+1", "above_valence_edge_in_hse06_ev": {"mean": 0.1, "standard_deviation": 0.14, "sites": 6}, "below_conduction_edge_in_hse06_ev": {"mean": 2.59, "standard_deviation": 0.06, "sites": 6}, "above_valence_edge_by_site_in_hse06_ev": [0.2, -0.04, 0.04, 0.19, -0.07, 0.26], "notes_on_hse06": ["At 2 of the 6 sites it lies within the valence band."]}, {"from_charge": "−1", "to_charge": "0", "above_valence_edge_in_hse06_ev": {"mean": 1.13, "standard_deviation": 0.48, "sites": 6}, "below_conduction_edge_in_hse06_ev": {"mean": 1.56, "standard_deviation": 0.48, "sites": 6}, "above_valence_edge_by_site_in_hse06_ev": [1.99, 1.28, 0.63, 0.84, 1.07, 0.95]}], "u_by_charge_in_hse06_ev": {"+1": null, "0": {"mean": 1.5, "standard_deviation": 0.38, "sites": 6}}, "states_in_hse06": [{"charge": "+2", "sites_by_where_its_carriers_lie": null, "sites_where_it_is_the_lowest_of_the_charges_tried_somewhere_in_the_gap": 4, "sites_where_the_lowest_charge_is_unknown_as_one_has_no_energy": 2, "sites_by_unpaired_electrons": null, "sites_by_element_with_most_spin": null, "sites_with_a_new_bond_between_anions": null, "spin_on_the_added_Mn_where_the_state_has_unpaired_electrons": null, "bonds_of_the_added_Mn": null, "formation_energy_in_r2scan_ev": null}, {"charge": "+1", "sites_by_where_its_carriers_lie": {"on or beside the defect": 6}, "sites_where_it_is_the_lowest_of_the_charges_tried_somewhere_in_the_gap": 4, "sites_where_the_lowest_charge_is_unknown_as_one_has_no_energy": 2, "sites_by_unpaired_electrons": {"3": 6}, "sites_by_element_with_most_spin": {"Mn": 6}, "spin_on_the_added_Mn_where_the_state_has_unpaired_electrons": {"mean": 2.89, "standard_deviation": 0.05, "sites": 6}, "bonds_of_the_added_Mn": {"O": {"mean_number": 5.2, "mean_length_angstrom": 1.87}}, "formation_energy_in_r2scan_ev": {"mean": -0.83, "standard_deviation": 0.16, "sites": 6}}, {"charge": "0", "sites_by_where_its_carriers_lie": {"on or beside the defect": 6}, "sites_where_it_is_the_lowest_of_the_charges_tried_somewhere_in_the_gap": 4, "sites_where_the_lowest_charge_is_unknown_as_one_has_no_energy": 2, "sites_by_unpaired_electrons": {"4": 6}, "sites_by_element_with_most_spin": {"Mn": 6}, "spin_on_the_added_Mn_where_the_state_has_unpaired_electrons": {"mean": 3.72, "standard_deviation": 0.03, "sites": 6}, "bonds_of_the_added_Mn": {"O": {"mean_number": 4.8, "mean_length_angstrom": 1.95}}, "formation_energy_in_r2scan_ev": {"mean": 0.2, "standard_deviation": 0.24, "sites": 6}}, {"charge": "−1", "sites_by_where_its_carriers_lie": {"on or beside the defect": 6}, "sites_where_it_is_the_lowest_of_the_charges_tried_somewhere_in_the_gap": 1, "sites_where_the_lowest_charge_is_unknown_as_one_has_no_energy": 2, "sites_by_unpaired_electrons": {"5": 6}, "sites_by_element_with_most_spin": {"Mn": 6}, "spin_on_the_added_Mn_where_the_state_has_unpaired_electrons": {"mean": 4.58, "standard_deviation": 0.02, "sites": 6}, "bonds_of_the_added_Mn": {"O": {"mean_number": 4.3, "mean_length_angstrom": 2.06}}, "formation_energy_in_r2scan_ev": {"mean": 2.45, "standard_deviation": 0.16, "sites": 5}}], "film": {"cells": 6, "atoms_in_a_cell": {"Ga": 15, "In": 15, "O": 60, "Zn": 15}, "atoms_of_all_its_cells_by_number_of_bonds_in_r2scan": {"Ga": {"4": 48, "5": 37, "6": 5}, "In": {"5": 43, "6": 47}, "O": {"2": 1, "3": 147, "4": 210, "5": 2}, "Zn": {"3": 1, "4": 60, "5": 28, "6": 1}}, "density_in_r2scan_rvv10_g_per_cm3": 6.09, "static_dielectric_constant_in_r2scan": 12.78, "electronic_dielectric_constant_in_r2scan": 4.14, "gap_in_hse06_ev": 2.69, "gap_in_r2scan_ev": 1.5, "cells_found_to_trap_one_hole_stably_with_nothing_added_in_hse06": "6 of 6", "level_of_that_hole_above_valence_edge_in_hse06_ev": {"mean": 0.62, "standard_deviation": 0.11, "sites": 6}, "cells_found_to_trap_one_electron_stably_with_nothing_added_in_hse06": "0 of 6"}, "run_times": ["a batch of r²SCAN relaxations in our DFT code, 135 runs (105 atoms): 16 to 1,113 s each on 16 vCPUs (AMD EPYC).", "a batch of r²SCAN single points in our DFT code, 6 runs (105 atoms): 10 to 14 s each on 16 vCPUs (AMD EPYC).", "a batch of HSE06 relaxations in our DFT code, 36 runs (105 atoms): 82 to 1,126 s each on 16 vCPUs (AMD EPYC).", "a batch of HSE06 single points in our DFT code, 12 runs (105 atoms): 35 to 1,385 s each on 16 vCPUs (AMD EPYC).", "a further HSE06 relaxation in our DFT code, 2 runs (105 atoms): 1,206 to 1,374 s each on 16 vCPUs (Intel Xeon).", "a further r²SCAN relaxation in our DFT code (105 atoms): 111 s on 16 vCPUs (Intel Xeon)."]}